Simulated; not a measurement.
{"formula": "Pb3V2O8", "space_group": "P2_1/c", "property": "refractive index and optical absorption", "method": {"name": "r²SCAN by independent particles, moved to HSE06's gap, without excitons, local fields, phonons or spin–orbit coupling", "program": "dft", "known_error": "In our tests on 54 crystals with direct gaps over 1.2 eV, it missed the refractive index measured below the gap by 3% on average, while Abbe numbers were about a quarter too high, and absorption near the edge was often only half the measured."}, "notes": ["If p, d or f levels of Pb form a band edge, spin–orbit coupling mixes them, which can brighten a weak or forbidden transition, though not one that parity forbids, and can shrink the spread between polarisations.", "The onsets share the error of HSE06's gap. In our tests on 35 oxides of early transition metals to which it gave over 4 eV, HSE06's gap was always wider than the measured one, mostly an edge of absorption, by 1.0 eV on average.", "Coordinates of k are in the reciprocal axes of the conventional cell.", "The remaining notes are on the crystal's structure and ground state.", "In our tests on thirteen oxides of pentavalent V, the gap in r²SCAN was from 13% narrower than the measured one to 30% wider, and more often wider.", "With spin–orbit coupling a gap in r²SCAN is usually too narrow, so it needn't be nearer the real one than the gap without."], "caution": "Some of these results are doubtful; see the notes after them.", "values": {"refractive_index_at_long_wavelengths": 2.23, "electronic_permittivity": 4.98, "refractive_index_at_589_nm": 2.31, "refractive_index_at_589_nm_by_polarisation": {"at 13° from a": 2.27, "along b": 2.29, "at 37° from c": 2.38}, "birefringence_at_long_wavelengths": 0.09, "birefringence_at_589_nm": 0.108, "abbe_number": 20, "onset_of_direct_absorption_at_1_per_μm_eV": 4.18, "onset_above_band_gap_eV": 0.03, "onset_of_direct_absorption_at_10_per_μm_eV": 4.31, "direct_absorption_at_589_nm_per_μm": 0, "efficiency_of_an_ideal_solar_cell_0.5_μm_thick_by_direct_absorption_percent": 0.0}, "structure": {"cell": {"a": 7.459, "b": 6.332, "c": 9.411, "beta": 114.83}, "sites": [["Pb", "2a", 0, 0, 0], ["Pb", "4e", 0.3849, 0.0989, 0.7889], ["V", "4e", 0.2038, 0.5195, 0.9027], ["O", "4e", 0.036, 0.044, 0.7245], ["O", "4e", 0.2464, 0.1993, 0.524], ["O", "4e", 0.2772, 0.7381, 0.0176], ["O", "4e", 0.3309, 0.0259, 0.2878]], "relaxed_in": "r²SCAN", "starting_structure": "a calculated one from the Materials Project"}, "ground_state": {"method": "r²SCAN", "program": "dft", "energy_above_hull_meV_per_atom": 0, "magnetic_order": "none"}, "notes_on_the_results": {"notes": ["Every transition is moved up by 0.91 eV, which makes the least direct gap 4.18 eV, as in HSE06. The band gap in HSE06 is 4.14 eV, and without phonons nothing is absorbed between the two.", "The transition across r²SCAN's least direct gap, at a point near k = (0.34, 0.02, 0.02), is weak: its Kane energy 2|p|²/m is 0.44 eV, as a mean over polarisations. The first transition at that point whose mean Kane energy is 1 eV or more lies 0.19 eV higher.", "Some polarisation reaches 1 per μm at 4.18 eV, and at 4.35 eV all of them do, a spread of 0.18 eV. The first polarisation lies at 35° from c and the last at 8° from a, 88° apart.", "Up to 11 eV, the mean ε₂, smoothed by 0.1 eV, has a peak of 9.1 at 7.7 eV.", "Spin–orbit coupling, which is left out, narrows the least direct gap by 0.19 eV, and may move the onsets by as much."]}, "run_times": {"this_property": ["HSE06 single point with band energies (26 atoms, 18 k-points, bands at 8 k-points): 29 s on 16 vCPUs (AMD EPYC).", "r²SCAN single point with independent-particle optics (26 atoms, 48 k-points, 220 bands, k·p interpolation between the k-points): 73 s on 4 vCPUs (AMD EPYC).", "r²SCAN single point with independent-particle optics (26 atoms, 48 k-points, 1 k-point for the optics, 63 empty bands): 20 s on 16 vCPUs (AMD EPYC).", "Together these used 18 vCPU-minutes."]}}